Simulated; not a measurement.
{"formula": "Cd2Sn2SbAs3", "space_group": "C2", "property": "surface energy and work function", "of": {"face": "(0 0 1)", "termination": "half a plane of Sb, with Cd at 0.73 Å beneath it as cut"}, "method": {"name": "r²SCAN+rVV10 on a slab", "program": "dft"}, "notes": ["The cut leaves half of one plane on each side, and a face that ends in a whole plane can have very different values.", "The cut breaks 4.7 Cd–As (2.66 Å), 2.4 Cd–Sb (2.79 Å) and 2.4 Sn–Sb (2.79 Å) bonds per nm², for the two new faces together.", "The slab is bare and stoichiometric. A learned potential (PET-OMat) chose its cut and starting positions, from which r²SCAN+rVV10 relaxed it.", "The values leave out spin–orbit coupling."], "caution": "Some of these results are doubtful; see the notes after them.", "structure": {"cell": {"a": 13.642, "b": 6.202, "c": 6.239, "beta": 116.67}, "sites": [["Cd", "4c", 0.1316, 0, 0.8689], ["Sn", "4c", 0.1278, 0.4765, 0.3875], ["Sb", "2a", 0, 0.7406, 0], ["As", "2b", 0, 0.2362, 0.5], ["As", "4c", 0.2498, 0.7349, 0.7432]], "relaxed_in": "r²SCAN+rVV10", "starting_structure": "a calculated one from the Open Quantum Materials Database", "slab": {"atoms": 48, "thickness_A": 16.7, "surface_cell": {"a": 6.2, "b": 13.64, "gamma": 90.0}}}, "values": {"surface_energy_J_per_m2": null, "work_function_eV": null}, "ground_state": {"method": "r²SCAN+rVV10", "program": "dft", "energy_above_hull_meV_per_atom": 11, "magnetic_order": "none"}, "notes_on_the_results": {"notes": ["More than 3.5 Å below the face, neighbouring atoms move 0.5 Å against each other as the slab relaxes, so it may no longer be a piece of this crystal. So its figures are unreliable, and none is given as a value.", "The remaining notes are on the crystal's structure and ground state.", "The ground state's bands, in r²SCAN+rVV10, touch or overlap only slightly, and that functional can close a real gap."], "on_the_method": {"known_error": "None applies, since it gives no value."}}, "run_times": {"this_property": ["The learned potential PET-OMat, first guess at the structure, which DFT may not use (8 atoms): 11 s on 4 vCPUs (AMD EPYC).", "The learned potential PET-OMat, screening and relaxations of candidate slabs, 3 runs (at most 112 atoms): from 52 s (1 face) to 3.7 min (15 faces) on 16 vCPUs, summing to 5.5 min.", "r²SCAN+rVV10 relaxation in a fixed cell, 7 runs (cell with vacuum): from 1.7 min (24 atoms, 30 k-points, 6 steps) to 7.4 min (48 atoms, 18 k-points, 16 steps) on 16 vCPUs (AMD EPYC), summing to 27 min.", "r²SCAN+rVV10 single point, 14 runs: from 51 s (8 atoms, 864 k-points) to 4.2 min (48 atoms, 45 k-points, cell with vacuum) on 16 vCPUs (AMD EPYC), summing to 30 min.", "r²SCAN+rVV10 single point with band energies, 4 runs (cell with vacuum): from 2.4 min (24 atoms, 56 k-points, bands at 20 k-points) to 6.2 min (48 atoms, 45 k-points, bands at 17 k-points) on 16 vCPUs (AMD EPYC), summing to 17 min.", "Together these used 21 vCPU-hours.", "These runs were for 7 cuts of its faces together."]}}